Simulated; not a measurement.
{"formula": "BeTe", "space_group": "F-43m", "property": "the elastic constants, and the bulk, shear and Young's moduli", "method": {"name": "small strains, starting from the crystal as relaxed in optB88-vdW", "program": "VASP 6.6.1", "run_in": "optB88-vdW", "as_run": ["VASP strained the relaxed crystal, in optB88-vdW."], "in_general": "The cell is strained slightly along each independent direction, its atoms are relaxed, and the elastic constants are read from the stresses, in the ground state's own method and magnetic order. The moduli are Hill's means for a dense polycrystal at 0 K. They say how a perfect crystal gives at first, and nothing of when it yields or breaks. Our DFT code, VASP or ABINIT gives the forces and stresses, and our own scripts fit the constants to them. Outside our DFT code they also relax the atoms, and they correct VASP's stress for its cutoff."}, "notes": ["VASP strained the relaxed crystal, in optB88-vdW."], "structure": {"cell": {"a": 5.668}, "sites": [["Be", "4a", 0, 0, 0], ["Te", "4c", 0.25, 0.25, 0.25]], "relaxed_in": "optB88-vdW", "starting_structure": "a calculated one from the Materials Project"}, "values": {"bulk_modulus_in_GPa": 57, "shear_modulus_in_GPa": 40, "Young's_modulus_in_GPa": 98}, "notes_on_the_results": {"notes": ["Elastic constants in GPa (atoms relaxed under strains of about 1%): C₁₁ = 96.9, C₁₂ = 37.6, C₄₄ = 49.9.", "A polycrystal, by Hill's mean: bulk modulus 57.4 GPa, shear modulus 40.5 GPa, Young's modulus 98.3 GPa, Poisson's ratio 0.21."]}, "run_times": {"this_calculation": ["The learned potential PET-OMat, finite-difference Hessian to precondition DFT's relaxation, 2 runs (2 atoms): 8 to 9 s each on 4 vCPUs (AMD EPYC).", "VASP, optB88-vdW relaxation in a fixed cell for the elastic constants, 2 runs (2 atoms, 7×7×7 k-mesh, 2 steps): 14 to 15 s each on 16 vCPUs (AMD EPYC).", "Together these used 8.9 vCPU-minutes."]}}